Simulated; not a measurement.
{"formula": "YRh4Si2", "space_group": "Pnma", "property": "surface energy and work function", "of": {"face": "(0 0 1)", "termination": "2 Rh, with Y at 0.25 Å beneath it as cut"}, "method": {"name": "r²SCAN on a slab", "program": "dft", "known_error": "In our r²SCAN tests, work functions were 0.2 eV too low on average and up to 0.7 (37 faces of 16 crystals), and five elements' mean surface energies within 21% of measurement; compounds' are untested."}, "notes": ["The surface stress is rough: in our test on one face of a metal, it went from 0.8 to 1.9 N/m with the mesh and the thickness.", "The slab is bare and stoichiometric. A learned potential (PET-OMat) chose its cut and starting positions, from which r²SCAN relaxed it. A reconstruction may have been missed, and no other thickness was tried."], "values": {"surface_energy_J_per_m2": 1.83, "work_function_eV": 3.99, "tensile_surface_stress_averaged_over_directions_N_per_m": 2.7, "outer_atoms_move_out_from_slab_middle_A": {"Rh": {"least": -0.24, "greatest": -0.04}}}, "structure": {"cell": {"a": 11.206, "b": 4.091, "c": 9.035}, "sites": [["Y", "4c", 0.1757, 0.25, 0.1492], ["Rh", "4c", -0.0002, 0.25, 0.8852], ["Rh", "4c", 0.1544, 0.25, 0.4933], ["Rh", "4c", 0.2308, 0.25, 0.8185], ["Rh", "4c", 0.4411, 0.25, 0.1734], ["Si", "4c", 0.3637, 0.25, 0.412], ["Si", "4c", 0.442, 0.25, 0.8841]], "relaxed_in": "r²SCAN", "starting_structure": "a calculated one from the Materials Cloud three-dimensional crystals database, as copied in the data set Massive Atomic Diversity", "slab": {"atoms": 56, "thickness_A": 18.1, "surface_cell": {"a": 4.09, "b": 11.21, "gamma": 90.0}}}, "ground_state": {"method": "r²SCAN", "program": "dft", "energy_above_hull_meV_per_atom": 8, "magnetic_order": "none"}, "notes_on_the_results": {"notes": ["The cut breaks 21.8 Rh–Rh (2.88 to 3.10 Å), 17.5 Y–Rh (2.76 to 3.12 Å) and 8.7 Rh–Si (2.32 to 2.52 Å) bonds per nm², for the two new faces together.", "Another cut of this face gives 1.87 J/m²."]}, "run_times": {"this_property": ["The learned potential PET-OMat, first guess at the structure, which DFT may not use (28 atoms): 11 s on 4 vCPUs (AMD EPYC).", "The learned potential PET-OMat, screening and relaxations of candidate slabs, 5 runs: from 48 s (at most 112 atoms, 1 face) to 5.1 min (at most 112 atoms, 12 faces) on 16 vCPUs (AMD EPYC), summing to 12 min.", "r²SCAN relaxation in a fixed cell, 4 runs (cell with vacuum): from 38 s (28 atoms, 36 k-points, 6 steps) to 3.1 min (56 atoms, 36 k-points, 5 steps) on 16 vCPUs, summing to 5.7 min.", "r²SCAN single point, 7 runs: from 56 s (28 atoms, 84 k-points, cell with vacuum) to 2.1 min (56 atoms, 70 k-points, cell with vacuum) on 16 vCPUs, summing to 10 min.", "Together these used 7.4 vCPU-hours.", "These runs were for 4 cuts of its faces together."]}}